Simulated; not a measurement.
{"formula": "LiTh2(PO4)3", "space_group": "Cc", "property": "electric field gradients and quadrupole couplings", "method": {"name": "r²SCAN", "program": "dft", "known_error": "In our tests on 74 crystals, 83 quadrupole couplings of various elements lay typically 10% from the measured ones, and within 25% four times in five, though small ones can be far off."}, "notes": ["The gradients are for atoms at rest. Vzz is the tensor's principal value of largest size. A coupling is the size of eQVzz/h, for the isotope's tabulated quadrupole moment Q (Stone, IAEA, INDC(NDS)-0833, 2021). A site's number counts its element's sites in the structure's order.", "Spin–orbit coupling is left out, which can move the gradients at and beside Th. In our tests it moved some heavy elements' by next to nothing, and Bi's in Bi₂Se₃ by over half.", "We haven't compared a gradient at Th1 and Th2 with measurement, so the known error doesn't cover it.", "The remaining notes are on the crystal's structure and ground state.", "The gap in r²SCAN is typically 20 to 30% too narrow, by our tests."], "caution": "Some of these results are doubtful; see the notes after them.", "values": {"sites": {"Li": {"Vzz_1e21_V_per_m2": -0.27, "asymmetry": 0.95, "Vzz_axis": "towards a neighbouring O", "isotope": "7Li", "quadrupole_coupling_size_MHz": 0.264, "highest_NQR_line_MHz": 0.151}, "Th1": {"Vzz_1e21_V_per_m2": 29.9, "asymmetry": 0.69, "isotope": "229Th", "quadrupole_coupling_size_MHz": 2246, "highest_NQR_line_MHz": 626}, "Th2": {"Vzz_1e21_V_per_m2": 34.2, "asymmetry": 0.83, "isotope": "229Th", "quadrupole_coupling_size_MHz": 2572, "highest_NQR_line_MHz": 700}, "P1": {"Vzz_1e21_V_per_m2": 1.94, "asymmetry": 0.31}, "P2": {"Vzz_1e21_V_per_m2": 2.46, "asymmetry": 0.85}, "P3": {"Vzz_1e21_V_per_m2": -1.28, "asymmetry": 0.13}, "O1": {"Vzz_1e21_V_per_m2": 7.48, "asymmetry": 0.2, "isotope": "17O", "quadrupole_coupling_size_MHz": 4.63, "highest_NQR_line_MHz": 1.38}, "O2": {"Vzz_1e21_V_per_m2": 7.53, "asymmetry": 0.42, "isotope": "17O", "quadrupole_coupling_size_MHz": 4.66, "highest_NQR_line_MHz": 1.35}, "O3": {"Vzz_1e21_V_per_m2": 8.38, "asymmetry": 0.43, "isotope": "17O", "quadrupole_coupling_size_MHz": 5.19, "highest_NQR_line_MHz": 1.5}, "O4": {"Vzz_1e21_V_per_m2": 8.54, "asymmetry": 0.09, "isotope": "17O", "quadrupole_coupling_size_MHz": 5.29, "highest_NQR_line_MHz": 1.58}, "O5": {"Vzz_1e21_V_per_m2": 8.02, "asymmetry": 0.52, "isotope": "17O", "quadrupole_coupling_size_MHz": 4.97, "highest_NQR_line_MHz": 1.42}, "O6": {"Vzz_1e21_V_per_m2": 8.02, "asymmetry": 0.49, "isotope": "17O", "quadrupole_coupling_size_MHz": 4.96, "highest_NQR_line_MHz": 1.43}, "O7": {"Vzz_1e21_V_per_m2": 8.32, "asymmetry": 0.44, "isotope": "17O", "quadrupole_coupling_size_MHz": 5.15, "highest_NQR_line_MHz": 1.49}, "O8": {"Vzz_1e21_V_per_m2": 8.05, "asymmetry": 0.59, "isotope": "17O", "quadrupole_coupling_size_MHz": 4.98, "highest_NQR_line_MHz": 1.41}, "O9": {"Vzz_1e21_V_per_m2": 8.75, "asymmetry": 0.06, "isotope": "17O", "quadrupole_coupling_size_MHz": 5.42, "highest_NQR_line_MHz": 1.62}, "O10": {"Vzz_1e21_V_per_m2": 8.61, "asymmetry": 0.3, "isotope": "17O", "quadrupole_coupling_size_MHz": 5.33, "highest_NQR_line_MHz": 1.57}, "O11": {"Vzz_1e21_V_per_m2": 7.68, "asymmetry": 0.45, "isotope": "17O", "quadrupole_coupling_size_MHz": 4.75, "highest_NQR_line_MHz": 1.37}, "O12": {"Vzz_1e21_V_per_m2": 7.26, "asymmetry": 0.29, "isotope": "17O", "quadrupole_coupling_size_MHz": 4.49, "highest_NQR_line_MHz": 1.33}}}, "structure": {"cell": {"a": 17.458, "b": 6.797, "c": 8.158, "beta": 101.11}, "sites": [["Li", "4a", 0.0009, 0.0002, 0.0025], ["Th", "4a", 0.1304, 0.4075, 0.5149], ["Th", "4a", 0.3253, 0.0943, 0.4406], ["P", "4a", 0.166, 0.0882, 0.1648], ["P", "4a", 0.2874, 0.4128, 0.7913], ["P", "4a", 0.478, 0.122, 0.7281], ["O", "4a", 0.0013, 0.2565, 0.3889], ["O", "4a", 0.0499, 0.4883, 0.7296], ["O", "4a", 0.1103, 0.0874, 0.6328], ["O", "4a", 0.1323, 0.2552, 0.0494], ["O", "4a", 0.1789, 0.1501, 0.3517], ["O", "4a", 0.2013, 0.4534, 0.8064], ["O", "4a", 0.2505, 0.0378, 0.1486], ["O", "4a", 0.2748, 0.3509, 0.6038], ["O", "4a", 0.322, 0.2465, 0.9059], ["O", "4a", 0.3366, 0.4014, 0.3184], ["O", "4a", 0.4046, 0.0059, 0.2265], ["O", "4a", 0.457, 0.2452, 0.568]], "relaxed_in": "r²SCAN", "starting_structure": "a guess, made by putting other elements into another crystal's structure, and relaxing or resizing it with learned potentials"}, "ground_state": {"method": "r²SCAN", "program": "dft", "energy_above_hull_meV_per_atom": 0, "magnetic_order": "none"}, "notes_on_the_results": {"notes": ["Where the asymmetry is near 1, Vzz's sign and axis say little."]}, "run_times": {"this_property": ["r²SCAN single point with electric field gradients (36 atoms, 100 k-points): 27 s on 16 vCPUs (Intel Xeon)."]}}